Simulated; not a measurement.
{"formula": "SrPdGa", "space_group": "Pnma", "property": "optical response and colour of a metal", "method": {"name": "r²SCAN", "program": "dft", "known_error": "In our tests on 21 metals, its reflectance near 633 nm missed the measured one by 4 percentage points in the median, but by 19 to 28 in copper, TiN and AuAl₂, and in an earlier test by 38 in VN."}, "notes": ["The spectrum is that of independent particles, without local fields or spin–orbit coupling. The free electrons' damping isn't calculated, but taken as 0.1 eV. The transitions between bands are smeared by 0.1 eV, and their lifetimes, which would smooth peaks and dips, are left out.", "A reflectance is a flat surface's at normal incidence, and the colour is that of its mirror reflection in daylight. They and ε are means over polarisations. The film is free-standing and has that mean ε, and the sunlight is AM1.5G. The sphere is far smaller than the wavelength, and a value for a range is a mean over photon energy.", "The lowest plasmon is taken as the first energy at which ε₁ rises through zero with an ε₂ under 2, or under 5 if that zero is sharp. The strongest peak of energy loss can lie far higher. Over 8 eV ε₁ often grazes zero, so the plasmon can be many eV wide, and another zero could have counted. Its energy hasn't been tested against measurement."], "values": {"unscreened_plasma_energy_of_free_electrons_eV": 3.62, "least_unscreened_plasma_energy_over_polarisations_eV": 3.13, "polarisation_of_plasmon_and_onset": "along b", "lowest_plasmon_eV": 11.99, "interband_onset_eV": null, "reflectance_percent": {"450 nm": 48, "550 nm": 59, "633 nm": 56, "650 nm": 56}, "permittivity_at_633_nm": {"ε1": -4.5, "ε2": 15}, "interband_ε2": {"0.5 eV": 61, "0.75 eV": 42, "1 eV": 32, "1.25 eV": 24, "1.5 eV": 18, "2 eV": 15, "3 eV": 7.1, "5 eV": 3.9}, "plasmonic_quality_−ε1/ε2_at_633_nm": 0.31, "colour_CIELAB": {"L*": 80, "a*": -3, "b*": 9, "C*": 9}, "sunlight_absorbed_by_an_opaque_piece_percent": 40, "daylight_through_a_10_nm_film_percent": 34, "width_of_hyperbolic_range_eV": 0.0, "absorption_of_a_small_sphere_in_water_um2_per_um3": {"400 to 700 nm": 27, "700 to 1350 nm": 6.5}, "mean_interband_ε2_from_800_to_2500_nm": 33}, "structure": {"cell": {"a": 7.565, "b": 4.698, "c": 7.533}, "sites": [["Sr", "4c", 0.0135, 0.25, 0.1884], ["Pd", "4c", 0.3286, 0.25, 0.9102], ["Ga", "4c", 0.1767, 0.25, 0.5894]], "relaxed_in": "r²SCAN", "starting_structure": "a calculated one from the Alexandria database"}, "ground_state": {"method": "r²SCAN", "program": "dft", "energy_above_hull_meV_per_atom": 43, "magnetic_order": "none"}, "notes_on_the_results": {"notes": ["The free electrons' plasma energy is 3.62 eV (3.1 along a, 4.2 along b and 3.5 along c). The plasmon is given for light polarised along b, where the crystal conducts best. That polarisation's ε₁ first rises through zero at 3.25 eV, but with an ε₂ of 6.6 that is too damped to count as a plasmon. The lowest zero that is sharp, or has little loss, is the plasmon at 11.99 eV.", "For light polarised along b, the ε₂ of the transitions between bands is already over 1 at 0.3 eV, the lowest energy that is looked at, so no onset is given. A clear window, in which it stays under 1 just above the plasmon, is looked for only where the plasmon lies under 5 eV.", "At 633 nm, depending on the polarisation, it reflects 52% along a, 55% along b and 60% along c, a contrast of 8 points.", "The absorption of a small sphere of it in water has no strong, clear peak between 0.5 and 5 eV, but rises to 105 μm² per μm³ by 5 eV. The sphere's plasmon needs ε₁ near −3.5 and a small ε₂.", "From 6.81 eV to 7.82 eV, ε₁ is negative for one polarisation and positive for another, and that is the widest of several such stretches. But to count as hyperbolic it has to be larger in size than ε₂ in both, and no such range is 0.05 eV wide. Within that stretch it comes nearest at 7.56 eV, where ε is 0.17 + 3.2i along a, 0.48 + 3.2i along b and −0.21 + 2.8i along c.", "The remaining notes are on the crystal's structure and ground state.", "The crystal lies 43 meV per atom above another structure of this formula, one built by analogy with a form of LaNiGa, in space group P2_1/c."]}, "run_times": {"this_property": ["r²SCAN single point with independent-particle optics (12 atoms, 224 k-points, 112-point k-mesh for the optics, 200 bands, k·p interpolation between the k-points): 2.4 min on 4 vCPUs (AMD EPYC)."]}}